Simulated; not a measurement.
{"formula": "BaSr4Ca8", "space_group": "C2/m", "property": "electric field gradients and quadrupole couplings", "method": {"name": "r²SCAN", "program": "dft", "known_error": "In our tests on 74 crystals, 83 quadrupole couplings of various elements lay typically 10% from the measured ones, and within 25% four times in five, though small ones can be far off."}, "notes": ["The gradients are for atoms at rest. Vzz is the tensor's principal value of largest size. A coupling is the size of eQVzz/h, for the isotope's tabulated quadrupole moment Q (Stone, IAEA, INDC(NDS)-0833, 2021). A site's number counts its element's sites in the structure's order."], "caution": "Some of these results are doubtful; see the notes after them.", "structure": {"cell": {"a": 12.901, "b": 5.794, "c": 16.991, "beta": 93.86}, "sites": [["Ba", "2a", 0, 0, 0], ["Sr", "4i", 0.154, 0, 0.5396], ["Sr", "4i", 0.3772, 0, 0.8409], ["Ca", "4i", 0.0724, 0, 0.7627], ["Ca", "4i", 0.2326, 0, 0.3075], ["Ca", "4i", 0.3108, 0, 0.083], ["Ca", "4i", 0.4631, 0, 0.616]], "relaxed_in": "r²SCAN", "starting_structure": "a calculated one from the Alexandria database"}, "values": {"sites": {"Ba": {"Vzz_1e21_V_per_m2": -1.73, "asymmetry": 0.97, "isotope": "137Ba", "quadrupole_coupling_size_MHz": 9.88, "highest_NQR_line_MHz": 5.66}, "Sr1": {"Vzz_1e21_V_per_m2": 1.02, "asymmetry": 0.43, "isotope": "87Sr", "quadrupole_coupling_size_MHz": 7.51, "highest_NQR_line_MHz": 1.23}, "Sr2": {"Vzz_1e21_V_per_m2": -0.9, "asymmetry": 0.46, "isotope": "87Sr", "quadrupole_coupling_size_MHz": 6.66, "highest_NQR_line_MHz": 1.09}, "Ca1": {"Vzz_1e21_V_per_m2": 0.21, "asymmetry": 0.43, "isotope": "43Ca", "quadrupole_coupling_size_MHz": 0.203, "highest_NQR_line_MHz": 0.043}, "Ca2": {"Vzz_1e21_V_per_m2": -0.38, "asymmetry": 0.06, "isotope": "43Ca", "quadrupole_coupling_size_MHz": 0.371, "highest_NQR_line_MHz": 0.079}, "Ca3": {"Vzz_1e21_V_per_m2": -0.7, "asymmetry": 0.22, "isotope": "43Ca", "quadrupole_coupling_size_MHz": 0.689, "highest_NQR_line_MHz": 0.147}, "Ca4": {"Vzz_1e21_V_per_m2": null}}}, "ground_state": {"method": "r²SCAN", "program": "dft", "energy_above_hull_meV_per_atom": 31, "magnetic_order": "none"}, "notes_on_the_results": {"notes": ["In 10²¹ V/m², Vzz comes out as −0.18 (asymmetry 0.69) at Ca4. That isn't given as a value, since it changes much with the k-points.", "At Sr1, Sr2, Ca1, Ca2 and Ca3, a coarser mesh of k-points may change the gradient by up to a quarter, or by 0.04 × 10²¹ V/m² where it is small.", "Where the asymmetry is near 1, Vzz's sign and axis say little."]}, "run_times": {"this_property": ["r²SCAN single point with electric field gradients, 2 runs (13 atoms): 20 s (160 k-points) and 24 s (288 k-points) on 16 vCPUs (AMD EPYC)."]}}